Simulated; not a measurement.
{"formula": "CaNpO4", "space_group": "C2/m", "property": "effective masses", "method": {"name": "r²SCAN without spin–orbit coupling or phonons, as the bare bands' conductivity masses, averaged over each edge's carriers at 300 K", "program": "The DFT code and BoltzTraP2 26.3.1", "known_error": "We have no test on magnets or on bands as narrow as its electrons', whose masses depend strongly on the functional, and whose real carriers often hop as small polarons."}, "notes": ["A carrier's mass is the harmonic mean over directions.", "The distance to the next band is the least at one k-point, among the states within 0.1 eV of the edge.", "A density-of-states mass is that of one band with both spins which would hold as many carriers.", "The moments are held in their order, which a real crystal may have lost at 300 K. Another order, even of nearly the same energy, can halve or double a heavy mass.", "Values are capped at 50 mₑ. A heavier mass is only rough, and the interpolation's noise can make it far too light.", "In reality an actinide's 5f bands are much changed by spin–orbit coupling and by correlation, which are left out, so the figures for any edge that is made of them are only a rough guide.", "Coordinates of k are in the reciprocal axes of the conventional cell.", "The remaining notes are on the crystal's structure and ground state.", "A partly filled 5f shell has several states in r²SCAN, and a calculation can end in one that is up to 0.1 eV per atom above the lowest, with another gap and another ranking of the magnetic orders. An order of the 5f electrons can distort a crystal far more here than it really does: in our tests it strained a cubic one by 3.5%.", "The ground state's moments on neptunium are the spins alone, without the orbital moments that spin–orbit coupling brings. The real moments on neptunium, and their order, may be quite different, or they may vanish.", "r²SCAN puts the filled 5f levels of neptunium too high and the empty ones too low, so the real gap may be much wider than r²SCAN's, as it was by 1.5 to 2 eV in our tests of three dioxides.", "With spin–orbit coupling a gap in r²SCAN is usually too narrow, so it needn't be nearer the real one than the gap without.", "r²SCAN can choose the wrong magnetic order, or give one to a crystal that really has none."], "caution": "Some of these results are doubtful; see the notes after them.", "structure": {"cell": {"a": 6.401, "b": 4.11, "c": 6.24, "beta": 111.5}, "sites": [["Ca", "2a", 0, 0, 0], ["Np", "2d", 0, 0.5, 0.5], ["O", "4i", 0.1452, 0, 0.4129], ["O", "4i", 0.3992, 0, 0.1654]], "relaxed_in": "r²SCAN", "starting_structure": "a calculated one, made by putting other elements into a structure from the Materials Project or the Crystallography Open Database and relaxing it with the learned potential PET-OMat"}, "values": {"electron_mass_mₑ": 9.4, "electron_masses_by_direction_mₑ": {"along a": 5.3, "along b": 7.8, "normal to the ab plane": "over 50"}, "electron_density_of_states_mass_mₑ": 11, "effective_density_of_conduction_states_at_300_K_per_cm3": 9.2e+20, "conduction_bottom_at": "zone-boundary point k = (1, 0, 0)", "distance_to_the_next_conduction_band_of_its_spin_eV": 0.3, "distance_to_the_conduction_bottom_of_the_other_spin_eV": 0.45, "hole_mass_mₑ": 2.7, "hole_masses_by_direction_mₑ": {"along b": 1.3, "along a": 3.4, "normal to the ab plane": "over 50"}, "hole_density_of_states_mass_mₑ": 4.4, "effective_density_of_valence_states_at_300_K_per_cm3": 2.3e+20, "valence_top_at": "near k = (0.48, 0, 0.02)", "distance_to_the_next_valence_band_of_its_spin_eV": 1.14, "distance_to_the_valence_top_of_the_other_spin_eV": 1.23}, "ground_state": {"method": "r²SCAN", "program": "dft", "energy_above_hull_meV_per_atom": 21, "magnetic_order": "ferromagnetic", "kind_of_order_is_decided_in_this_method": false}, "notes_on_the_results": {"notes": ["Electrons, whose edge lies at the zone-boundary point k = (1, 0, 0): 5.34 mₑ along a, 7.81 along b and 320 normal to the ab plane, with a harmonic mean of 9.42. Their density-of-states mass, that of one band with both spins which would hold as many carriers as all their valleys do, is 11.0 mₑ. At the edge's own wavevector, the next band of its spin lies 0.64 eV higher. Among the states within 0.1 eV of the edge, that vertical distance falls to about 0.30 eV. The other spin's edge lies about 0.45 eV higher.", "Holes, whose edge lies at a point near k = (0.48, 0, 0.02): 1.26 mₑ along b, 3.36 along a and 72 normal to the ab plane, with a harmonic mean of 2.72. Their density-of-states mass, that of one band with both spins which would hold as many carriers as all their valleys do, is 4.39 mₑ. At the edge's own wavevector, the next band of its spin lies 1.42 eV lower. Among the states within 0.1 eV of the edge, that vertical distance falls to about 1.14 eV. The other spin's edge lies about 1.23 eV lower.", "HSE06 puts the conduction bottom at zone-boundary point k = (0.5, 0.5, 0), so the electrons' masses may differ from these.", "The gap of these bands, 0.67 eV, is well under HSE06's, 2.44, so their edges may be other states than the real ones, or have other shapes.", "The remaining notes are on the crystal's structure and ground state.", "The crystal's relaxation began in space group R-3m with 6 atoms in the primitive cell, and didn't keep that symmetry.", "The crystal lies 21 meV per atom above another structure of this formula, one from Alexandria in space group P2_1/c.", "The magnetic order is undecided, since an order that lay near or below parallel spins in rougher runs has no final run on this structure."]}, "run_times": {"this_property": ["r²SCAN single point with band energies, 5 runs (6 atoms, 540 k-points, spin-polarised): from 14 s (bands at 320 k-points) to 37 s (bands at 286 k-points) on 16 vCPUs, summing to 2.1 min.", "r²SCAN single point with band energies (6 atoms, 540 k-points, bands at 2 k-points, spin-polarised): 1.9 min on 4 vCPUs (Intel Xeon).", "BoltzTraP2, band interpolation and Boltzmann transport (6 atoms, 4 bands, 696 irreducible k-points): 20 s on 4 vCPUs (AMD EPYC).", "Together these used 42 vCPU-minutes."]}}